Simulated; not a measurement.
{"series": "Capture at the levels of F_O–v_Zr in Hf₀.₅Zr₀.₅O₂ in hafnia's polar orthorhombic form, with Hf and Zr in alternate (001) planes", "what_changes": "the charge", "about": "These values are gathered from the members' own records, and the series may have further members that aren't given here. A pair of members is compared in the methods that have both. The methods disagree on it if two put it in opposite orders, each by more than any stated margin, and it's otherwise too close to tell if one is within that margin. Signs are counted likewise. A percentage is null where the mean size is within the margin. Agreement between methods doesn't show that they're right.", "quantities": [{"quantity": "the level above the valence band, in eV", "methods_and_checks": ["DFT, in supercells of 120 to 224 sites, with the screened hybrid HSE06, r²SCAN with 1/ε∞ of exact exchange (DD-r²SCAN), the middle-range hybrid HISS and plain r²SCAN. Each has its own band edges and its own curves, along the line between the two charges' minima. A small v is a vacancy. HSE06's levels passed their lab check, missing 55 measured ones, mostly in Si, Ge and GaN, by 0.13 eV on average (10% of the gap), while HISS's and r²SCAN's failed it. HSE06's differences within a host missed by 0.14 eV, nearly their own mean size, its only three in oxides were about 0.4 eV too shallow, and no gate oxide or silicon nitride was checked."], "members": [{"member": "(0/-1)", "note": "It lies on site 2 of O's 4 kinds (2 Hf and 1 Zr at a mean 2.11 Å in the crystal).", "HSE06": 1.71, "DD-r²SCAN": 2.04, "HISS": 2.22}, {"member": "(-2/-3)", "note": "It lies on site 1 of O's 4 kinds (1 Hf and 2 Zr at a mean 2.11 Å in the crystal). -2 is never the stable charge. Its own record has further notes.", "HSE06": 1.45, "DD-r²SCAN": 1.86, "HISS": 2.02, "r²SCAN": 0.74}]}, {"quantity": "the mean of the two charges' relaxation energies, in eV", "methods_and_checks": ["DFT, in supercells of 120 to 224 sites, with the screened hybrid HSE06, r²SCAN with 1/ε∞ of exact exchange (DD-r²SCAN), the middle-range hybrid HISS and plain r²SCAN. Each has its own band edges and its own curves, along the line between the two charges' minima. A small v is a vacancy. These missed their lab check: 20 in HSE06, mostly in GaN, were too large by 0.17 eV on average (53% of their mean), as an offset and not a factor, though changes within a host were good to 28%."], "members": [{"member": "(0/-1)", "note": "It lies on site 2 of O's 4 kinds (2 Hf and 1 Zr at a mean 2.11 Å in the crystal). r²SCAN's rests on an extended curve.", "HSE06": 1.55, "DD-r²SCAN": 1.59, "HISS": 1.68, "r²SCAN": 1.28}, {"member": "(-2/-3)", "note": "It lies on site 1 of O's 4 kinds (1 Hf and 2 Zr at a mean 2.11 Å in the crystal). -2 is never the stable charge. Its own record has further notes.", "HSE06": 1.37, "DD-r²SCAN": 1.43, "HISS": 1.55, "r²SCAN": 1.02}], "agreement": {"margin": 0.03, "all methods": {"on_each_member's_sign": {"disagree": 0}, "on_each_pair's_order": {"disagree": 0}}, "DD-r²SCAN against HSE06": {"on_each_member's_sign": {"disagree": 0}, "on_each_pair's_order": {"disagree": 0}, "mean_difference": 0.05, "mean_absolute_difference_as_percent_of_the_mean_size": 3.4, "mean_absolute_difference_in_changes_between_members_as_percent_of_their_mean_size": 11.1}, "HISS against HSE06": {"on_each_member's_sign": {"disagree": 0}, "on_each_pair's_order": {"disagree": 0}, "mean_difference": 0.155, "mean_absolute_difference_as_percent_of_the_mean_size": 10.6, "mean_absolute_difference_in_changes_between_members_as_percent_of_their_mean_size": 27.8}, "r²SCAN against HSE06": {"on_each_member's_sign": {"disagree": 0}, "on_each_pair's_order": {"disagree": 0}, "mean_difference": -0.31, "mean_absolute_difference_as_percent_of_the_mean_size": 21.2, "mean_absolute_difference_in_changes_between_members_as_percent_of_their_mean_size": 44.4}}}, {"quantity": "the classical barrier to capturing an electron, in eV, where the level is in the gap and the curves give one under 2.5", "methods_and_checks": ["DFT, in supercells of 120 to 224 sites, with the screened hybrid HSE06, r²SCAN with 1/ε∞ of exact exchange (DD-r²SCAN), the middle-range hybrid HISS and plain r²SCAN. Each has its own band edges and its own curves, along the line between the two charges' minima. A small v is a vacancy. These missed their lab check: half of 16 in HSE06 were 0.12 to 2.3 eV where the measured activation energy is under 0.09, so a high one doesn't show that the real capture is slow."], "members": [{"member": "(0/-1)", "note": "It lies on site 2 of O's 4 kinds (2 Hf and 1 Zr at a mean 2.11 Å in the crystal)."}, {"member": "(-2/-3)", "note": "It lies on site 1 of O's 4 kinds (1 Hf and 2 Zr at a mean 2.11 Å in the crystal). -2 is never the stable charge. Its own record has further notes. HSE06's and r²SCAN's rest on an extended curve."}]}, {"quantity": "the classical barrier to capturing a hole, in eV, where the level is in the gap and the curves give one under 2.5", "methods_and_checks": ["DFT, in supercells of 120 to 224 sites, with the screened hybrid HSE06, r²SCAN with 1/ε∞ of exact exchange (DD-r²SCAN), the middle-range hybrid HISS and plain r²SCAN. Each has its own band edges and its own curves, along the line between the two charges' minima. A small v is a vacancy. These missed their lab check: half of 16 in HSE06 were 0.12 to 2.3 eV where the measured activation energy is under 0.09, so a high one doesn't show that the real capture is slow."], "members": [{"member": "(0/-1)", "note": "It lies on site 2 of O's 4 kinds (2 Hf and 1 Zr at a mean 2.11 Å in the crystal). HSE06's, DD-r²SCAN's, HISS's and r²SCAN's rest on an extended curve.", "HSE06": 0.01, "DD-r²SCAN": 0.05, "HISS": 0.06, "r²SCAN": 0.01}, {"member": "(-2/-3)", "note": "It lies on site 1 of O's 4 kinds (1 Hf and 2 Zr at a mean 2.11 Å in the crystal). -2 is never the stable charge. Its own record has further notes. HSE06's, DD-r²SCAN's and HISS's rest on an extended curve.", "HSE06": 0.01, "DD-r²SCAN": 0.05, "HISS": 0.06, "r²SCAN": 0.0}], "agreement": {"margin": 0.03, "all methods": {"on_each_member's_sign": {"agree": 0, "disagree": 0}, "on_each_pair's_order": {"agree": 0, "disagree": 0}}, "DD-r²SCAN against HSE06": {"on_each_member's_sign": {"agree": 0, "disagree": 0}, "on_each_pair's_order": {"agree": 0, "disagree": 0}, "mean_difference": 0.04, "mean_absolute_difference_as_percent_of_the_mean_size": null, "mean_absolute_difference_in_changes_between_members_as_percent_of_their_mean_size": null}, "HISS against HSE06": {"on_each_member's_sign": {"agree": 0, "disagree": 0}, "on_each_pair's_order": {"agree": 0, "disagree": 0}, "mean_difference": 0.05, "mean_absolute_difference_as_percent_of_the_mean_size": null, "mean_absolute_difference_in_changes_between_members_as_percent_of_their_mean_size": null}, "r²SCAN against HSE06": {"on_each_member's_sign": {"agree": 0, "disagree": 0}, "on_each_pair's_order": {"agree": 0, "disagree": 0}, "mean_difference": -0.005, "mean_absolute_difference_as_percent_of_the_mean_size": null, "mean_absolute_difference_in_changes_between_members_as_percent_of_their_mean_size": null}}}]}